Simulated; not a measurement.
{"property": "hyperfine couplings of a paramagnetic defect, as ESR and ENDOR would see them", "host": "α-Al₂O₃", "formula": "Al2O3", "defect": "Y on a site of Al next to Y on a site of Al", "symbol": "Y_Al–Y_Al", "charge": -1, "spin_S": "1/2", "method": "Every coupling is calculated by DFT, and not measured, in the plane-wave PAW program VASP 6.6.1 (a patched build), with the tensors as in Szász, Hornos, Marsman and Gali (Phys. Rev. B 88, 075202). Each is under its method's name: the screened hybrid HSE06; DD-PBE0, an unscreened hybrid with a share of 1/ε∞ = 0.322 of exact exchange (with ε∞ from r²SCAN in our DFT code); the meta-GGA r²SCAN; or the GGA PBEsol. With less exact exchange a trapped carrier tends to spread further. The cell has 190 sites, on r²SCAN's lattice from our DFT code, with the Γ point alone, a cutoff of 400 eV and the PAW files Al_GW, O and Y_sv. The starting structure and the spin came from an earlier search over sites, shapes and spins, in r²SCAN and HSE06 in our DFT code. HSE06 relaxed it at that spin, aiming at forces under 0.05 eV/Å. Each method was then made self-consistent at that one structure and spin, from HSE06's orbitals. The contact term includes VASP's perturbative term for the core's polarisation at O, which VASP finds with a GGA's potential in every method. It leaves out the frozen core's polarisation at Al and Y. The calculation is scalar-relativistic, with no spin–orbit coupling, and so has no g shift and no orbital term. It has no vibrations either. Nuclear spins, moments and abundances are from EasySpin's table, after Stone (IAEA INDC(NDS)-0658 and 0650).", "lab_check": "Couplings of a host's own d metal, or of a guest like it, with spin in its d shell are hardly checked, and may be as poor as those of other transition metals. For transition-metal guests' own nuclei, the method missed its check against 28 measured couplings: HSE06's median error in a coupling's size was 39%, with 8 within 30%. DD-PBE0's was 39%, r²SCAN's 51% and PBEsol's 48%. Even the 16 d³ and d⁵ ions of V to Fe, which have little orbital moment, were all too small in size in HSE06, by 30 to 57%. The 5 d⁷ and d⁸ ions of Co, Ni and Cu, whose orbital term is left out, were all too large, by 15 to 216%. For nuclei other than transition-metal guests' own, the method passed its check against 73 measured couplings of 45 centres: HSE06's median error in a coupling's size was 7%, with 65 within 30%. DD-PBE0's was 7%, r²SCAN's 10% and PBEsol's 19%. HSE06's median error in 16 measured quadrupole couplings' sizes was 8%, and 58 of 71 centres had the point group of their source's model. Signs weren't checked, and many of the measured values were read from abstracts or from others' tables. Another 8 measured centres have no finished calculation.", "known_error": "In tests in HSE06 on a few centres, the largest coupling of the atom with the most spin changed by up to 7% in a cell twice as large (5 centres, in SiC, AlN, Si₃N₄ and HfO₂), by up to 3% with a higher cutoff and finer grids (9 centres), and by under 1% when relaxed further (10). In the first two of those tests, weaker couplings changed by up to 11% and 6%. All of those were at the Γ point. For five more centres in smaller cells of InGaZnO₄, In₂O₃ and ZnO, three of them at a mean-value point, the higher cutoff and finer grids changed none by over 4%. In narrower gaps the spin reaches further, and the errors are larger: for Se⁺ in Si, in PBEsol, 512 sites on a mesh changed the nearest Si's coupling by about 20%, and a weaker one by over a factor of two. Each PAW file was tested on a few small radicals or free ions, against all-electron X2C in PySCF in the same functional, with the coupling's operator by our own code. Each isotope below has VASP's error in a for the worst test with s-like spin, and for the worst with pure p or d spin, whose a comes from polarisation alone, where there was such a test. Those errors are percentages of the all-electron HSE06 value, and a positive one lies on the side away from zero. With p or d spin, much of r²SCAN's and PBEsol's difference from HSE06 in a is this error in the core's treatment, so b and the atoms' spins compare the functionals more fairly. The field gradients weren't tested in that way. Quadrupole couplings of B, Zn, Ga, Ge and In may be somewhat off. Searching 61 defects again, with three times the random moves, found a lower state at 7 of their 183 stable charges (4%).", "definitions": "Couplings are for H = S·A·I, with the state's whole spin S, and include the sign of the isotope's magnetic moment. The isotropic part a is the contact term. The axial part b is half of the dipolar principal value of largest size, so an axial tensor has a + 2b along its axis and a − b across it. At g = 2, 28.0 MHz splits a line by 1 mT. Vzz is the electric field gradient's principal value of largest size, and η is |Vxx − Vyy|/|Vzz|. In the methods other than HSE06, b and Vzz are from the principal values whose axes lie nearest to HSE06's. An atom's spin is the net spin, in electrons, of all the space that is nearer to it than to any other atom, so a vacancy's is shared among its neighbours. The parts by angular momentum are those within its PAW sphere, which misses much of a diffuse orbital and can take in some of a neighbour's. Places are in Å from the defect's middle. They and the axes are in the Cartesian frame of the primitive cell below. A small v is a vacancy.", "notes": ["Spin lies in the d shell of Y. Except in high-spin d⁵ and octahedral d³, the missing orbital term can change its couplings by up to a factor of three, or even their sign.", "The quadrupole coupling of Al may be somewhat too small, through its PAW file."], "structure_in_HSE06": {"in_words": "One Y lies 0.34 Å from a 6-fold site of Al, with 7 O at 2.08 to 3.05 Å. One Y lies on a 6-fold site of Al, with 7 O at 2.09 to 3.02 Å. Those two atoms are 3.25 Å apart.", "atoms_as_element_x_y_z_spin": ["Y 0.02 -1.28 -0.99 0.29", "Y -0.02 1.28 0.99 0.26", "O -1.12 0.43 -0.68 0.06", "O -1.05 -2.99 -0.44 0.00", "O -1.97 1.27 1.74 0.01", "O 2.04 -1.53 -0.44 0.03", "O 1.19 -0.23 1.84 0.11", "O 0.90 3.09 1.71 0.02", "O 1.58 1.36 -0.59 0.06", "O 0.74 0.00 -2.74 0.00", "O -0.68 2.83 -0.62 0.00", "O -1.51 -1.41 -2.74 0.01", "O 0.84 -2.65 -2.71 0.01"]}, "spin_on_all_atoms_by_element": {"HSE06": {"Al": 0.08, "O": 0.37, "Y": 0.55}, "DD-PBE0": {"Al": 0.07, "O": 0.37, "Y": 0.56}, "r²SCAN": {"Al": 0.08, "O": 0.37, "Y": 0.55}, "PBEsol": {"Al": 0.12, "O": 0.4, "Y": 0.47}}, "isotopes": {"⁸⁹Y": {"I": "1/2", "γ/2π_MHz/T": -2.095, "natural_abundance_percent": 100.0, "tests_on_radicals": {"with pure d spin": "none", "with s-like spin": {"all_electron_a_in_HSE06_MHz": -782, "VASP's_error_percent": {"HSE06": 3, "r²SCAN": 4, "PBEsol": 3}}, "VASP's_error_in_b_in_HSE06_percent": 8}}, "¹⁷O": {"I": "5/2", "γ/2π_MHz/T": -5.774, "Q_barn": -0.0256, "natural_abundance_percent": 0.038, "tests_on_radicals": {"with s-like spin": {"all_electron_a_in_HSE06_MHz": -275, "VASP's_error_percent": {"HSE06": 3, "r²SCAN": 15, "PBEsol": 6}}, "with pure p spin": {"all_electron_a_in_HSE06_MHz": -58.8, "VASP's_error_percent": {"HSE06": 5, "r²SCAN": 69, "PBEsol": 19}}, "VASP's_error_in_b_in_HSE06_percent": 2}}, "²⁷Al": {"I": "5/2", "γ/2π_MHz/T": 11.103, "Q_barn": 0.1466, "natural_abundance_percent": 100.0, "tests_on_radicals": {"with s-like spin": {"all_electron_a_in_HSE06_MHz": 640, "VASP's_error_percent": {"HSE06": -1, "r²SCAN": -5, "PBEsol": 0}}, "with pure p spin": {"all_electron_a_in_HSE06_MHz": -118, "VASP's_error_percent": {"HSE06": 4, "r²SCAN": 11, "PBEsol": -4}}, "VASP's_error_in_b_in_HSE06_percent": 0}}}, "about_the_shells": "No symmetry was imposed on the runs. The approximate point group has those of the crystal's operations that keep the nearby atoms within 0.07 Å (0.2 Å in a flexible network, if its bonds match), and the main spins and their couplings within 15%, in HSE06 or on a mesh if one was run. Spins and tensors are averaged over it, since the supercell and its k-point often have less symmetry than the defect. Where they split like nuclei by more than that, the group found is too low. A shell is the nuclei of one element that lie about as far from the defect's middle and whose principal values match within about 5% of the largest, by symmetry or by chance. Its values are their mean, and its place, neighbours and axis are those of one of them. Only the defect's own atoms, those with the most spin and the most strongly coupled are given, and none that lies nearly as close to the defect's image in the next cell. The values are for one frozen structure, whose spin can be gathered on fewer atoms than ESR finds. A real centre that hops or tunnels between like distortions shows their average, and one on another of the host's sites may differ.", "approximate_point_group": "C1", "shells": [{"nucleus": "⁸⁹Y", "count": 1, "role": "the defect's own and the one with the most spin in HSE06", "place_Å": "0.02 -1.28 -0.99", "neighbours": "7 O at 2.08 to 3.05 Å", "spin_on_each_atom": {"HSE06": 0.294, "DD-PBE0": 0.298, "r²SCAN": 0.292, "PBEsol": 0.25}, "spin_in_its_sphere_in_HSE06": {"s": 0.021, "p": 0.06, "d": 0.25, "f": 0.006}, "isotropic_a_MHz": {"HSE06": -82.6, "DD-PBE0": -84.3, "r²SCAN": -74.0, "PBEsol": -82.2}, "axial_b_MHz": {"HSE06": -7.41, "DD-PBE0": -7.6, "r²SCAN": -7.15, "PBEsol": -6.75}, "principal_values_in_HSE06_MHz": [-97.4, -79.0, -71.5], "axis_of_b_in_HSE06": "0.32 0.58 0.75"}, {"nucleus": "⁸⁹Y", "count": 1, "role": "the defect's own", "place_Å": "-0.02 1.28 0.99", "from_the_nearest_atom_with_the_most_spin_Å": 3.25, "neighbours": "7 O at 2.09 to 3.02 Å", "spin_on_each_atom": {"HSE06": 0.257, "DD-PBE0": 0.257, "r²SCAN": 0.257, "PBEsol": 0.223}, "spin_in_its_sphere_in_HSE06": {"s": 0.01, "p": 0.026, "d": 0.259, "f": 0.01}, "isotropic_a_MHz": {"HSE06": -26.0, "DD-PBE0": -25.6, "r²SCAN": -21.4, "PBEsol": -33.9}, "axial_b_MHz": {"HSE06": -3.23, "DD-PBE0": -3.29, "r²SCAN": -3.01, "PBEsol": -2.97}, "principal_values_in_HSE06_MHz": [-32.4, -25.2, -20.3], "axis_of_b_in_HSE06": "0.02 0.86 0.51"}, {"nucleus": "¹⁷O", "count": 1, "place_Å": "1.19 -0.23 1.84", "from_the_nearest_atom_with_the_most_spin_Å": 3.25, "neighbours": "3 Al at 1.79 to 1.97 Å and 1 Y at 2.11 Å", "spin_on_each_atom": {"HSE06": 0.108, "DD-PBE0": 0.111, "r²SCAN": 0.106, "PBEsol": 0.094}, "spin_in_its_sphere_in_HSE06": {"s": 0.007, "p": 0.032}, "isotropic_a_MHz": {"HSE06": -66.4, "DD-PBE0": -67.5, "r²SCAN": -70.2, "PBEsol": -66.8}, "core's_part_of_a_in_HSE06_MHz": 4.86, "axial_b_MHz": {"HSE06": -7.85, "DD-PBE0": -8.08, "r²SCAN": -8.08, "PBEsol": -6.67}, "principal_values_in_HSE06_MHz": [-82.1, -58.9, -58.1], "axis_of_b_in_HSE06": "0.25 0.39 0.89", "quadrupole_coupling_eQVzz/h_MHz": {"HSE06": -3.14, "DD-PBE0": -3.18, "r²SCAN": -3.06, "PBEsol": -2.89}, "η_in_HSE06": 0.9}, {"nucleus": "¹⁷O", "count": 1, "place_Å": "1.58 1.36 -0.59", "from_the_nearest_atom_with_the_most_spin_Å": 3.09, "neighbours": "3 Al at 1.81 to 2.04 Å and 1 Y at 2.26 Å", "spin_on_each_atom": {"HSE06": 0.057, "DD-PBE0": 0.057, "r²SCAN": 0.057, "PBEsol": 0.05}, "spin_in_its_sphere_in_HSE06": {"s": 0.005, "p": 0.013}, "isotropic_a_MHz": {"HSE06": -51.6, "DD-PBE0": -51.0, "r²SCAN": -54.1, "PBEsol": -58.7}, "core's_part_of_a_in_HSE06_MHz": 1.46, "axial_b_MHz": {"HSE06": -3.29, "DD-PBE0": -3.41, "r²SCAN": -3.53, "PBEsol": -2.7}, "principal_values_in_HSE06_MHz": [-58.2, -48.5, -48.1], "axis_of_b_in_HSE06": "0.36 0.93 -0.04", "quadrupole_coupling_eQVzz/h_MHz": {"HSE06": 3.63, "DD-PBE0": 3.63, "r²SCAN": 3.54, "PBEsol": 3.49}, "η_in_HSE06": 0.54}, {"nucleus": "²⁷Al", "count": 1, "place_Å": "2.48 -0.06 3.07", "from_the_nearest_atom_with_the_most_spin_Å": 4.91, "neighbours": "6 O at 1.79 to 2.05 Å", "spin_on_each_atom": {"HSE06": 0.009, "DD-PBE0": 0.009, "r²SCAN": 0.009, "PBEsol": 0.01}, "spin_in_its_sphere_in_HSE06": {"s": 0.005, "p": 0.004, "d": 0.001}, "isotropic_a_MHz": {"HSE06": 47.8, "DD-PBE0": 45.0, "r²SCAN": 49.1, "PBEsol": 65.0}, "axial_b_MHz": {"HSE06": 1.93, "DD-PBE0": 1.97, "r²SCAN": 1.91, "PBEsol": 1.62}, "principal_values_in_HSE06_MHz": [51.7, 45.9, 45.8], "axis_of_b_in_HSE06": "0.81 -0.06 0.58", "quadrupole_coupling_eQVzz/h_MHz": {"HSE06": -12.2, "DD-PBE0": -12.4, "r²SCAN": -11.7, "PBEsol": -11.5}, "η_in_HSE06": 0.16}, {"nucleus": "²⁷Al", "count": 1, "place_Å": "2.44 2.76 -1.35", "from_the_nearest_atom_with_the_most_spin_Å": 4.73, "neighbours": "6 O at 1.81 to 1.99 Å", "spin_on_each_atom": {"HSE06": 0.008, "DD-PBE0": 0.008, "r²SCAN": 0.009, "PBEsol": 0.01}, "spin_in_its_sphere_in_HSE06": {"s": 0.005, "p": 0.003, "d": 0.001}, "isotropic_a_MHz": {"HSE06": 46.1, "DD-PBE0": 42.7, "r²SCAN": 48.6, "PBEsol": 64.4}, "axial_b_MHz": {"HSE06": 1.47, "DD-PBE0": 1.49, "r²SCAN": 1.48, "PBEsol": 1.24}, "principal_values_in_HSE06_MHz": [49.0, 44.7, 44.6], "axis_of_b_in_HSE06": "0.54 0.65 -0.54", "quadrupole_coupling_eQVzz/h_MHz": {"HSE06": -5.03, "DD-PBE0": -5.1, "r²SCAN": -4.81, "PBEsol": -4.58}, "η_in_HSE06": 0.43}, {"nucleus": "¹⁷O", "count": 1, "place_Å": "-1.57 -1.23 1.61", "from_the_nearest_atom_with_the_most_spin_Å": 3.05, "neighbours": "4 Al at 1.91 to 2.06 Å", "spin_on_each_atom": {"HSE06": 0.019, "DD-PBE0": 0.02, "r²SCAN": 0.017, "PBEsol": 0.02}, "spin_in_its_sphere_in_HSE06": {"s": 0.002, "p": 0.002}, "isotropic_a_MHz": {"HSE06": -22.2, "DD-PBE0": -21.3, "r²SCAN": -20.6, "PBEsol": -34.8}, "core's_part_of_a_in_HSE06_MHz": -0.05, "axial_b_MHz": {"HSE06": -0.75, "DD-PBE0": -0.84, "r²SCAN": -0.88, "PBEsol": -0.49}, "principal_values_in_HSE06_MHz": [-23.7, -21.5, -21.3], "axis_of_b_in_HSE06": "0.78 0.37 -0.50", "quadrupole_coupling_eQVzz/h_MHz": {"HSE06": 1.5, "DD-PBE0": 1.51, "r²SCAN": 1.37, "PBEsol": 1.28}, "η_in_HSE06": 0.7}, {"nucleus": "¹⁷O", "count": 1, "place_Å": "-1.12 0.43 -0.68", "from_the_nearest_atom_with_the_most_spin_Å": 2.08, "neighbours": "2 Al at 1.79 to 1.94 Å and 2 Y at 2.08 to 2.18 Å", "spin_on_each_atom": {"HSE06": 0.063, "DD-PBE0": 0.065, "r²SCAN": 0.062, "PBEsol": 0.054}, "spin_in_its_sphere_in_HSE06": {"p": 0.006}, "isotropic_a_MHz": {"HSE06": -0.52, "DD-PBE0": -0.65, "r²SCAN": -3.99, "PBEsol": -1.77}, "core's_part_of_a_in_HSE06_MHz": 1.29, "axial_b_MHz": {"HSE06": -3.69, "DD-PBE0": -3.89, "r²SCAN": -3.91, "PBEsol": -2.78}, "principal_values_in_HSE06_MHz": [-7.9, 3.65, 2.68], "axis_of_b_in_HSE06": "0.83 -0.20 0.53", "quadrupole_coupling_eQVzz/h_MHz": {"HSE06": -4.42, "DD-PBE0": -4.47, "r²SCAN": -4.32, "PBEsol": -4.08}, "η_in_HSE06": 0.3}], "agreement_between_methods": {"about": "Each is against HSE06. The overlap is 1 − Σ|s − s′|/Σ(|s| + |s′|) over all atoms, and is 1 where their spins are the same. The counts and the mean are over the shells above that have a principal value of 5 MHz or more in HSE06, and the mean is of the changes' sizes, in the principal value whose axis lies nearest to that of HSE06's largest.", "DD-PBE0": {"overlap_of_the_atoms'_spins": 0.99, "shells_with_the_same_sign_of_a": "8 of 8", "same_strongest_shell": true, "mean_change_in_the_largest_principal_value_percent": 3}, "r²SCAN": {"overlap_of_the_atoms'_spins": 0.99, "shells_with_the_same_sign_of_a": "8 of 8", "same_strongest_shell": true, "mean_change_in_the_largest_principal_value_percent": 12}, "PBEsol": {"overlap_of_the_atoms'_spins": 0.89, "shells_with_the_same_sign_of_a": "8 of 8", "same_strongest_shell": true, "mean_change_in_the_largest_principal_value_percent": 20}}, "host_crystal": {"space_group": "R-3c", "primitive_cell_Å": ["-4.7596 0.0000 0.0000", "2.3798 -4.1219 0.0000", "-2.3798 1.3740 4.3321"], "supercell_matrix": [[-2, -3, -1], [0, 2, -1], [3, 0, -1]], "nearest_image_Å": 12.7}, "run_times": ["a rough start in PBEsol or PBEsol+U, an HSE06 relaxation, and the couplings in HSE06 and then in the three other methods, in VASP (190 atoms): 3,870 s on 16 vCPUs (Intel Xeon)."]}